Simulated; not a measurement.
{"step": "Al(CH3)3Cl* → Al(CH3)2Cl* + CH3*", "face": "Co(0001)", "about": "Part of a network of reactions for the thermal atomic layer deposition of Co on itself. The slab was cut from the crystal at rev-vdW-DF2's lattice (a = 2.478, c = 4.003 Å), and is 6.0 Å thick, with its lowest 50% of atoms held. It's a magnet in rev-vdW-DF2, with up to 1.7 μB on an atom, and the learned potentials that proposed its structures take no spin. In rev-vdW-DF2's tests of this slab with Cl, CO and an adatom, a finer k-mesh than the energies' moved an energy of adsorption by up to 0.02 eV (1.2%), a wider cell (where the site was the same) by 0.01 eV (0.7%), and more held layers by 0.02 eV (0.9%), where the percentages are of those energies' mean size. r²SCAN+rVV10 makes the clean slab a stronger magnet than rev-vdW-DF2 does (1.80 μB an atom against 1.67), and can stand apart on it: counted from CH₄ and H₂, it puts a C atom 0.67 eV higher, against at most 0.13 on the pure metals without spin.", "method": "Plane-wave PAW DFT in our DFT code. rev-vdW-DF2 made the structures and vibrations, from starts that learned potentials proposed, and r²SCAN+rVV10, optB88-vdW and RPBE are single points on those structures. optB88-vdW is close kin to rev-vdW-DF2, so their agreement shows little, and RPBE has no dispersion, so it binds large fragments too weakly. A star marks what is adsorbed. Each fragment is alone in its cell on a clean face, where a film that grows is crowded and rough. Energies are electronic, with no zero-point energy unless they say so. The slab is Co64, with its lowest 32 atoms held, in a cell of 0.85 nm² by 22.5 Å, with a dipole correction. Its k-mesh is 2×2 shifted for structures and 3×3 shifted for energies, which are extrapolated from a Gaussian smearing of 0.2 eV. Each energy had a search for lower electronic states. rev-vdW-DF2's also tested for a magnet, and the other methods have spin only where it found one. Wavenumbers are with the slab held still, so by the reduced mass the stretch of a bond to one of its atoms is too low, by up to about half where that atom is much the lighter. Reactants and products are each at their lowest found, and apart, from runs that aren't among those timed here. For a metal complex that any cycle doses, a whole silane, H2, O2, O3 and N2O, that is only among the forms in which it lands from the gas. Atoms count as bonded within 1.22 times the sum of their covalent radii plus 0.1 Å, and hollows of different stacking aren't told apart.", "search": "The learned potential PET-MAD began 36 scans and 80 guesses with the bonds half made, and refined the lowest. Another learned potential climbed from 32 copies of the lowest tops. DFT tried 2 of the lowest paths, and a lower one may exist. Moves between sites and conformers are taken to be faster than the step. One calculator jumped between all these structures, which is the likely cause of any warning on its trajectory's energy.", "known_errors": ["Against 15 barriers of small molecules on Ru, Rh, Ir and NiAl, derived from measurements (three are those of functionals that match molecular beams, one of them RPBE), the mean absolute error was 0.41 eV (46% of the mean size) in rev-vdW-DF2, 0.50 (55%) in r²SCAN+rVV10, 0.35 (39%) in optB88-vdW and 0.16 (18%) in RPBE. On average rev-vdW-DF2 put the 7 from the gas 0.56 eV (77%) too low, the 5 splittings on the surface 0.29 eV (31%) too low and the 3 recombinations 0.28 eV (22%) too high. In rev-vdW-DF2, 29 differences between them of over 0.2 eV (0.87 on average) were 58% off, and 86% had the right sign. So rev-vdW-DF2 missed our pass mark (0.2 eV and 25%, with differences under 50% off and 85% right in sign). RPBE met it. Trends between faces are barely tested. No measured case had a halogen, a precursor or a large ligand, or was on Mo or a silicide.", "In all 26 whole reactions that were checked against tabulated enthalpies (of metal halides, carbonyls and RuO₄), all four methods put the way from the gaseous precursor to the film too far uphill, by a mean 1.6 to 1.9 eV a molecule (47% to 57% of the mean size). Their spread doesn't show this error, and how it's shared among the steps is unknown.", "A random 162 steps were searched again on PET-MAD alone, about three times as hard and from another seed. In rev-vdW-DF2 its top was over 0.1 eV lower (about 14% of a typical barrier) in 24, and that much higher in 11. Only 10 of the lower ones were converged saddles that lead to the products, and those were at most 0.5 eV lower.", "As a test of the program alone, VASP made r²SCAN+rVV10 single points on the same structures for 1099 steps of smaller fragments without spin. Its barriers differed from our DFT code's by a mean 0.004 eV (0.6% of their mean size), and by at most 0.03."], "outcome": "The top is a saddle that was converged on DFT's forces, with a negative curvature along its mode. DFT relaxations from its two sides gave the structures before and after it. Those could stop at 0.05 eV/Å, so either may be a shelf and no true minimum.", "top_above_the_reactants_eV": {"rev-vdW-DF2": 0.04, "r²SCAN+rVV10": 0.07, "optB88-vdW": -0.01, "RPBE": -0.03, "range": "0.10 eV, of values near zero (0.08 eV without RPBE)"}, "rates": {"about": "By transition-state theory, at kT/h over the highest in free energy of the top and the two sides, with no tunnelling, diffusion or count of equivalent paths. Where two fragments meet, a constant is per site, and is to be multiplied by both coverages. The adsorbate's atoms vibrate harmonically on a rigid slab, with imaginary modes and those under 50 cm⁻¹ raised to that, which understates the entropy of what is loosely bound.", "°C": [200, 300, 400], "forward": {"rev-vdW-DF2_zero_point_change_to_the_top_eV": 0.03, "rev-vdW-DF2_prefactor_over_the_top_at_300_°C_per_s": "2.2e+12", "log10_rate_constant_per_s": {"rev-vdW-DF2": [11.6, 11.8, 11.8], "r²SCAN+rVV10": [11.3, 11.5, 11.6], "optB88-vdW": [12.2, 12.2, 12.2], "RPBE": [12.3, 12.3, 12.3], "range": [1.0, 0.8, 0.7], "range_without_RPBE": [0.9, 0.7, 0.6]}}}, "in_rev-vdW-DF2": {"apart": {"Al(CH3)3Cl*": "Al to 4 Co; C to 3 Co (×2); H to 1 Co (×2); Cl to 1 Co", "CH3*": "C to 3 Co"}, "along_the_path": {"before": {"eV_against_the_top_on_the_structures_mesh": -0.01, "parting_Al1–C6_Å": 2.55, "bonded": "Al to 3 Co; C to 2 Co (×2); H to 1 Co (×2); Cl to 1 Co"}, "top": {"eV_against_the_top_on_the_structures_mesh": 0.0, "parting_Al1–C6_Å": 2.69, "bonded": "Al to 3 Co; C to 2 Co (×2); H to 1 Co (×2); Cl to 1 Co"}, "after": {"eV_against_the_top_on_the_structures_mesh": -0.01, "parting_Al1–C6_Å": 2.99, "bonded": "Al to 3 Co; C to 2 Co; H to 1 Co (×2); C to 3 Co; Cl to 1 Co"}}, "at_the_top": {"bonds_to_the_slab_Å": {"Al1–Co(s)": [2.37, 2.43, 2.87], "C2–Co(s)": [2.11, 2.18], "H4–Co(s)": [1.76], "C6–Co(s)": [2.11, 2.12], "H7–Co(s)": [1.77], "Cl14–Co(s)": [2.46]}, "own_bonds_Å": {"Al1–C2": 2.47, "C2–H4": 1.16, "C6–H7": 1.16, "Al1–C10": 1.96, "Al1–Cl14": 2.27}, "bader_charge_e": -0.19, "bader_charges_e": {"Al1": 2.07, "C2": -0.46, "C6": -0.42, "C10": -0.7, "Cl14": -0.74}, "work_function_eV": {"clean": 5.21, "with_it": 4.58}, "d_band_centre_of_the_bonded_atoms_when_clean_eV": -1.39, "moment_of_the_cell_μB": {"clean": 106.89, "with_it": 105.01}, "largest_move_of_a_slab_atom_Å": 0.12, "wavenumbers_cm-1": "7i 58 68 94 114 118 143 145 150 237 249 258 316 333 348 360 378 572 626 646 654 664 761 782 1181 1243 1268 1304 1315 1400 1404 1438 1458 2330 2362 2818 2854 2887 2933 2936 3005 3014", "structure_Å": "Al1 0.00 0.00 2.07; C2 2.45 -0.17 1.82; H3 2.25 0.65 2.53; H4 3.60 -0.03 1.77; H5 2.38 -1.12 2.37; C6 -2.62 -0.49 1.72; H7 -3.75 -0.23 1.76; H8 -2.59 -1.52 2.15; H9 -2.30 0.18 2.54; C10 -0.04 -1.05 3.73; H11 -0.96 -0.88 4.31; H12 0.81 -0.79 4.38; H13 0.02 -2.13 3.51; Cl14 -0.16 2.22 2.55; Co(s) -0.07 2.08 0.10; Co(s) 1.26 -0.11 0.08; Co(s) -1.37 -0.11 0.07; Co(s) 3.66 -0.06 0.00; Co(s) -3.78 -0.05 -0.01"}}, "notes": ["Al(CH3)2Cl* has no energy, as it relaxed to Al(CH3)2* + Cl*."], "run_times": ["a search for a fragment's poses with the learned potential PET-MAD (78 atoms): 826 s on 16 vCPUs (Intel Xeon).", "a search for a step's saddles with the learned potential PET-MAD (78 atoms): 1,880 s on 16 vCPUs (Intel Xeon).", "rev-vdW-DF2 search for a saddle and its ends in our DFT code, with the learned potential PET-MAD choosing the steps, 4 runs (78 atoms): 648 to 1,368 s each on 16 vCPUs (AMD EPYC, Intel Xeon).", "rev-vdW-DF2 relaxation of a slab in our DFT code (64 atoms): 82 s on 16 vCPUs (Intel Xeon).", "rev-vdW-DF2 single point on a slab in our DFT code, with a search for lower electronic states, 3 runs (64 to 78 atoms): 138 to 331 s each on 16 vCPUs (AMD EPYC, Intel Xeon).", "r²SCAN+rVV10 single point on a slab in our DFT code, with a search for lower electronic states, 2 runs (64 to 78 atoms): 241 to 652 s each on 16 vCPUs (AMD EPYC, Intel Xeon).", "optB88-vdW single point on a slab in our DFT code, with a search for lower electronic states, 2 runs (64 to 78 atoms): 277 to 482 s each on 16 vCPUs (Intel Xeon).", "RPBE single point on a slab in our DFT code, with a search for lower electronic states, 2 runs (64 to 78 atoms): 124 to 537 s each on 16 vCPUs (AMD EPYC, Intel Xeon).", "searches for saddles and their ends with a learned potential, and not DFT (78 atoms): 11 s on one shared H100.", "rev-vdW-DF2 force constants of an adsorbate by finite differences in our DFT code, 3 runs (78 atoms): 534 to 1,108 s each on 16 vCPUs (AMD EPYC)."]}